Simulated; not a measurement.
{"formula": "Rb2Hg3S4", "space_group": "Ibam", "property": "point defect", "of": {"defect": "La on Hg's site", "site": ["Hg", "8g", 0, 0.3435, 0.25]}, "method": {"name": "DD-RSH-CAM supercell at one k-point, with the atoms held where r²SCAN+rVV10 left them after a search in PBEsol, and corrected for its size", "program": "VASP 6.6.1, with our DFT code for the band gap and the permittivities, and pydefect 0.10.1 for the correction", "known_error": "Seventeen donors' levels were 0.19 eV from measured ones on average, but the six deeper than 0.1 eV were 0.4 off and the worst 1.7."}, "notes": ["Charges from +2 to −1 were calculated, in a supercell of 54 atoms whose images lie 11.3 Å apart. There, at one mean-value k-point, away from Γ, VASP relaxed 13 defect structures with PBEsol, and then, with r²SCAN+rVV10, the best at each charge that the defect held. A relaxation stops, often at its first step in the second functional, once it is predicted to gain under 4 meV more in the first or 8 meV in the second, and that gain is counted. One that runs out of steps may have up to 50 meV left. The size correction (after Kumagai and Oba) uses a static permittivity of 9 to 28 by axis. Of two sites it is on the one that is lowest at a charge of +1, by 0.66 eV in PBEsol. Its other charges were started only there, and on another site its levels may differ.", "Where La has a partly filled d or f shell, its levels are less sure, since its structures and spins come from semilocal functionals, and a hybrid too can misplace such a shell.", "This La has its usual valence at a charge of +1, so at −1 the last electrons may be trapped on the host's atoms beside it. Only the nearest neighbours are listed, so longer bonds may be left out.", "The remaining notes are on the crystal's structure and ground state.", "The gap in r²SCAN+rVV10 is typically 20 to 30% too narrow, by our tests."], "caution": "Some of these results are doubtful; see the notes after them.", "structure": {"cell": {"a": 6.2, "b": 11.28, "c": 14.029}, "sites": [["Rb", "8j", 0.2379, 0.3797, 0], ["Hg", "4a", 0, 0, 0.25], ["Hg", "8g", 0, 0.3435, 0.25], ["S", "16k", 0.2256, 0.1316, 0.1354]], "relaxed_in": "r²SCAN+rVV10", "starting_structure": "a calculated one from the Open Quantum Materials Database"}, "values": {"host_band_gap_eV": 3.39, "stable_charges": null, "transition_levels": [{"charges": "+2/+1", "above_valence_band_eV": 0.32, "below_conduction_band_eV": 3.07}, {"charges": "+1/-1", "above_valence_band_eV": null, "below_conduction_band_eV": null}]}, "ground_state": {"method": "r²SCAN+rVV10", "program": "our DFT code", "energy_above_hull_meV_per_atom": 0, "magnetic_order": "none"}, "notes_on_the_results": {"notes": ["VASP then ran DD-RSH-CAM on five of the defect's structures and on the perfect cell, with the atoms held. Those are the states that were stable in r²SCAN or might become so, with any other spin that lay lowest in PBEsol but that neither of the two could hold, and the hybrid hasn't tested any other charge. The valence-band top is the perfect cell's highest level, moved by r²SCAN's step from its k-point to the true top, and the gap of 3.4 eV is DD-RSH-CAM's by our DFT code. These values leave out spin–orbit coupling, which hardly changes the ground state's gap. DD-RSH-CAM's share of exact exchange falls from 100% at short range to 20% at long range, which is the inverse of the crystal's electronic permittivity, and is half way between at 0.4 Å.", "As the Fermi level rises through the gap, the defect's charge seems to go from +2 to +1, then −1. (+2/+1) lies 0.32 eV above the valence-band top and 3.07 eV below the conduction-band bottom. (+1/−1) isn't settled: at a charge of 0, the study in r²SCAN, with self-interaction taken out, traps its electron, and the hybrid binds it less than that study does, and by under 0.6 eV if at all, on a structure from that study. Whatever that state's energy, the charges +1 and −1 cross 3.00 eV above the valence-band top and 0.39 eV below the conduction-band bottom, so the donor level is at least that deep. The charge of −1 may not be stable at all, since the state at a charge of 0 may lie lower.", "Counting from the valence-band top, the study from r²SCAN+rVV10's energies, in HSE06's gap of 2.7 eV, has (+1/0) at 2.24 eV; (0/−1) at 2.41 eV. That puts (+1/0) 0.49 eV and (0/−1) 0.32 eV below HSE06's conduction-band bottom. That study's energy at a charge of 0 isn't plain r²SCAN's, whose self-interaction tends to spread a carrier. The trapped electron's energy is taken from its orbital, as calculated in the same structure without that carrier. Not all of that study's levels are settled.", "At a charge of +1, it has 6 S at 2.76 to 3.10 Å, where Hg had 4 S at 2.36 to 3.20 Å, and lies 0.4 Å off the site, and 2 S atoms have moved 0.7 Å towards the defect's site. At a charge of +2, with one unpaired electron and 54% of the atoms' spin on two S, it has 6 S at 2.76 to 3.08 Å, where Hg had 4 S at 2.36 to 3.20 Å, and lies 0.3 Å off the site, and 2 S atoms have moved 0.8 Å towards the defect's site. At a charge of −1, it has 6 S at 2.77 to 3.08 Å, where Hg had 2 S at 2.36 Å, and lies 0.4 Å off the site, and 4 S atoms have moved 0.6 to 0.8 Å off their sites.", "At a charge of +2, DD-RSH-CAM leaves a force of 0.8 eV/Å, net of any in the perfect cell, on an atom, so that state might gain up to some tenths of an eV by relaxing. With self-interaction taken out, the study in r²SCAN traps an electron 0.49 eV from the conduction-band bottom, at a charge of 0. Methods can differ by half an eV or more on such a carrier, even on one structure.", "These further numbers aren't settled. A state at a charge of 0 isn't counted, since a carrier is bound less than in r²SCAN with its self-interaction taken out. If it is counted, then by DD-RSH-CAM's own states, at +2, +1, 0 and −1, the metastable (+1/0) lies 0.15 eV below the conduction-band bottom.", "In the study in r²SCAN, the last hole at a charge of +2 is bound hardly more deeply, if at all, than one that traps itself in the perfect crystal, which gains perhaps 0.24 eV with its self-interaction avoided. So it may belong or pass to the host, and that charge may not be stable."]}, "run_times": {"this_property": ["Our DFT code, r²SCAN DFPT permittivity and Born charges with their ground state (18 atoms, 45 k-points, further k-points of its own for the field's response): 66 s on 16 vCPUs (Intel Xeon).", "Our DFT code, RPA@r²SCAN dielectric matrix at one q-point with its ground state (18 atoms, 3 k-points, 2,047 empty bands, 150 eV screening cutoff): 3.7 min on 16 vCPUs (Intel Xeon).", "Our DFT code, DD-RSH-CAM single point (18 atoms, 24 k-points): 3.9 min on 16 vCPUs (Intel Xeon).", "Our DFT code, DD-RSH-CAM's screened stand-in single point with band energies (18 atoms, 24 k-points, bands at 2 k-points): 5.4 min on 16 vCPUs (Intel Xeon).", "Our DFT code, r²SCAN single point, 2 runs (18 atoms): 13 s (24 k-points) and 29 s (80 k-points) on 4 vCPUs (Intel Xeon).", "Our DFT code, r²SCAN single point with band energies, 2 runs (18 atoms, 24 k-points): 11 s (bands at 33 k-points) and 16 s (bands at 59 k-points) on 16 vCPUs (Intel Xeon).", "Our DFT code, r²SCAN single point with band energies (18 atoms, 45 k-points, bands at 4 k-points): 19 s on 4 vCPUs (Intel Xeon).", "Our DFT code, HSE06 single point with band energies (18 atoms, 24 k-points, bands at 2 k-points): 3.3 min on 16 vCPUs (Intel Xeon).", "Our DFT code, r²SCAN DFPT Γ-point phonons, permittivity and Born charges with their ground state (18 atoms, 45 k-points, further k-points of its own for the field's response): 2.4 min on 16 vCPUs (Intel Xeon).", "pydefect, finite-size charge corrections, 21 runs: 2 to 4 s each on 4 vCPUs (AMD EPYC), summing to 48 s.", "Its runs, timed or not, include those on the perfect crystal, and the semilocal search for the defect's structures."]}}